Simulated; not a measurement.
{"film": "amorphous Ga–Zn oxide (Ga:Zn = 1:5)", "defect": "an oxygen vacancy", "method": "Plane-wave PAW DFT in VASP 6.6.1, with the potentials In_d, Ga_d_GW, Zn, O and H, at 450 eV, in a periodic amorphous cell of about 72 metal atoms, made self-consistent at the one k-point (¼, ¼, ¼). Each run begins with a rough one in PBEsol, which in a charged cell gives a BRMIX warning, as it starts from neutral atoms. Every run is a single point at a structure that r²SCAN relaxed in our DFT code, in a cell that a learned potential had quenched. A defect's structure is a minimum from a search about one site. It needn't be the lowest there, nor its charge the stable one. The cell has one defect for about 100 O, and a uniform background cancels any charge. Its O are matched to the perfect film's by the least movement, which also names any vacant site, and a distance from the defect is from the nearest of that site and its H. The O K edge is the absorption of X-rays by one O's 1s electron, in the dipole approximation, as the mean of three polarisations. The cell is made self-consistent, without spin, with a whole 1s electron or half of one taken from that O and from the cell, in the meta-GGA r²SCAN or LAK. With that density held, the empty levels are found at four special k-points. A line's energy is its level, plus the cost in total energy of the whole hole in the same functional, plus one constant for each method, which puts crystalline ZnO's highest peak at 537.6 eV, the median of seven published spectra, which span 1.1 eV. Lines are Gaussians, 1 eV wide at half height, and there are no vibrations or excitations of a second electron. Everything is for 528 to 548 eV. The edge is where the cross-section first reaches 0.25 Mb, the mean energy is weighted by it, and a peak is a maximum that stands out by 3% of the highest. An initial-state shift is the depth of r²SCAN's 1s level with no hole, less the mean in the perfect cell. For that, the levels of the half of the atoms that lie furthest from the defect are aligned with the perfect cell's. The O is the hydroxyl's, or at a vacancy the one within 4 Å whose level the vacancy changes most, up or down. It's compared with the O at the same site of the perfect film. A film's spectrum would be the mean over all its O. In, Ga and Zn count as bonded to O within 2.65, 2.35 and 2.5 Å, and to H within 2.45, 2.2 and 2.25, and H to O within 1.3.", "film's_making": "The film is modelled by 7 cubic, periodic and stoichiometric cells of 150 atoms, with no surface and no hydrogen of their own. A learned potential cooled each from a melt, at 30 K/ps from 1,900 to 700 K, at no pressure. Most compositions were cooled more slowly, but those like this one then tend to crystallise. 1 more of this film's cells was dropped for beginning to crystallise. r²SCAN relaxed the cells to zero pressure, though a cube keeps a shear stress of about 1 GPa, and aged them: it put a vacancy (neutral, and +2) or a proton at each O, or a hydride beside each metal atom, relaxed, undid that and relaxed again, and kept any form that was over 0.04 eV lower with no O–O or metal–metal bond. A wider search can still find lower ones. A sputtered or ALD film isn't made so, and its structure may differ.", "known_errors": "At three sites in r²SCAN with a whole hole, a 3×3×3 mesh in place of the four k-points changed the cross-section by 1% on average, and moved the edge and peaks by at most 0.1 eV, though a faint peak can come or go. No larger cell was tried, and no second code has repeated a spectrum.", "lab_check": "Six measured peaks of crystalline β-Ga₂O₃, In₂O₃ and Mg(OH)₂ were compared with our nearest ones. On the scale that we had fixed beforehand, from the highest peaks of ZnO and MgO, r²SCAN's with a whole hole were 1.0 eV off on average, or 30% of the peaks' spacing, which misses our bar of 15%. That matched different peaks of MgO, so after seeing the spectra we set the scale here on ZnO alone. On it the miss is 0.5 eV (15%) with a whole hole in either functional, which is no fresh test. Half a hole does as well on the oxides, but gives no separate first peak in the hydroxide. The heights weren't checked, and we found no measured spectrum of a film like these or of a defect.", "series": "O K edges: oxygen vacancies in amorphous Ga–Zn oxide (Ga:Zn = 1:5)", "cell": {"name": "cell 4, site 141", "atoms_with_no_defect": "Ga12 Zn60 O78", "side_Å": 12.46, "film's_density_g/cm³": 5.27}, "charge": "0", "metals_about_the_vacant_site_in_the_perfect_film": "GaZn2", "atoms_within_4_Å_of_the_defect_or_described_below,_by_their_numbers_in_this_cell,_xyz_in_Å": "the vacant site: 0.00 0.00 0.00; Zn 67: -0.91 -1.26 0.20; Ga 3: -1.10 1.01 -0.70; Zn 60: 1.02 0.16 1.28; O 139: 2.16 1.24 0.06; O 86: -0.93 -2.22 -1.47; O 146: 0.39 -1.40 2.47; O 122: -1.84 2.14 0.59; O 90: -2.65 -1.01 0.90; O 89: -0.29 2.26 -1.95; O 140: -2.22 0.33 -2.01; Zn 68: 1.23 2.85 -0.57; Zn 47: 0.49 -1.87 -2.84; O 147: 1.03 -0.10 -3.39; Zn 12: -3.08 0.81 1.62; O 145: 2.23 0.83 2.82; Zn 56: -0.81 -0.44 3.68; Ga 11: -0.09 1.31 -3.56; Zn 51: -2.21 -1.43 -2.88", "O": "atom 139", "is": "the most changed O within 4 Å", "neighbours_(and_how_many_O_each_metal_has)": "Zn at 1.96 Å (4 O), Zn at 1.99 Å (3 O), Zn at 2.06 Å (4 O), Zn at 2.10 Å (5 O)", "from_the_defect_Å": 2.49, "in_the_perfect_film": "Zn at 1.93 Å (4 O), Zn at 2.01 Å (5 O), Zn at 2.04 Å (4 O), Zn at 2.08 Å (4 O)", "moved_from_there_Å": 0.34, "initial-state_shift_in_r²SCAN_eV": -0.12, "of_which_the_change_from_the_perfect_film_eV": 0.34, "absorption_in_the_perfect_film": {"cross-section_in_Mb_at_every_0.5_eV_from_528_eV": {"r²SCAN, whole hole": "0.00 0.00 0.00 0.00 0.00 0.03 0.11 0.25 0.44 0.68 0.85 0.95 1.00 0.96 0.85 0.69 0.57 0.55 0.50 0.43 0.43 0.48 0.54 0.59 0.65 0.70 0.68 0.64 0.61 0.59 0.58 0.56 0.53 0.51 0.45 0.38 0.36 0.37 0.37 0.38 0.39", "r²SCAN, half a hole": "0.00 0.00 0.00 0.01 0.03 0.08 0.17 0.28 0.43 0.59 0.75 0.91 1.03 1.14 1.06 0.83 0.74 0.69 0.59 0.52 0.52 0.55 0.58 0.62 0.71 0.77 0.78 0.78 0.78 0.78 0.74 0.69 0.67 0.61 0.51 0.47 0.45 0.44 0.45 0.46 0.45", "LAK, whole hole": "0.00 0.00 0.00 0.00 0.01 0.05 0.17 0.35 0.58 0.75 0.81 0.90 0.93 0.87 0.78 0.63 0.54 0.53 0.45 0.39 0.42 0.48 0.54 0.58 0.62 0.65 0.63 0.60 0.58 0.58 0.57 0.53 0.52 0.51 0.44 0.37 0.36 0.37 0.38 0.38 0.38"}, "peaks_in_eV_(and_Mb)": {"r²SCAN, whole hole": "534.0 (1.00), 540.6 (0.70)", "r²SCAN, half a hole": "534.6 (1.15), 542.2 (0.78)", "LAK, whole hole": "533.8 (0.93), 540.5 (0.65)"}, "edge_eV": {"r²SCAN, whole hole": 531.51, "r²SCAN, half a hole": 531.38, "LAK, whole hole": 531.24}, "mean_energy_eV": {"r²SCAN, whole hole": 538.81, "r²SCAN, half a hole": 539.04, "LAK, whole hole": 538.72}}, "absorption_with_the_defect": {"cross-section_in_Mb_at_every_0.5_eV_from_528_eV": {"r²SCAN, whole hole": "0.00 0.00 0.00 0.00 0.01 0.04 0.19 0.38 0.47 0.57 0.71 0.84 1.05 1.12 0.97 0.76 0.61 0.55 0.48 0.44 0.44 0.46 0.50 0.55 0.59 0.61 0.59 0.55 0.54 0.56 0.59 0.57 0.49 0.44 0.45 0.42 0.36 0.35 0.36 0.38 0.40", "r²SCAN, half a hole": "0.00 0.00 0.00 0.01 0.04 0.14 0.29 0.39 0.47 0.59 0.68 0.85 1.07 1.20 1.15 0.94 0.82 0.71 0.60 0.54 0.53 0.55 0.59 0.64 0.68 0.68 0.65 0.64 0.68 0.74 0.76 0.69 0.58 0.56 0.54 0.46 0.42 0.43 0.44 0.45 0.46", "LAK, whole hole": "0.00 0.00 0.00 0.00 0.01 0.09 0.28 0.45 0.50 0.60 0.69 0.87 1.08 1.03 0.85 0.68 0.57 0.51 0.44 0.42 0.43 0.46 0.50 0.53 0.57 0.56 0.54 0.52 0.53 0.56 0.58 0.54 0.47 0.46 0.47 0.41 0.36 0.36 0.37 0.38 0.39"}, "peaks_in_eV_(and_Mb)": {"r²SCAN, whole hole": "534.4 (1.13), 540.5 (0.61), 543.1 (0.59)", "r²SCAN, half a hole": "534.6 (1.21), 540.2 (0.69), 542.9 (0.76)", "LAK, whole hole": "534.1 (1.09), 540.2 (0.57), 542.9 (0.58)"}, "edge_eV": {"r²SCAN, whole hole": 531.16, "r²SCAN, half a hole": 530.86, "LAK, whole hole": 530.94}, "mean_energy_eV": {"r²SCAN, whole hole": 538.66, "r²SCAN, half a hole": 538.78, "LAK, whole hole": 538.58}}, "change_from_the_perfect_film_eV": {"edge": {"r²SCAN, whole hole": -0.36, "r²SCAN, half a hole": -0.52, "LAK, whole hole": -0.3}, "mean energy": {"r²SCAN, whole hole": -0.16, "r²SCAN, half a hole": -0.26, "LAK, whole hole": -0.14}}, "run_times": ["r²SCAN ground state, with core levels and field gradients, in VASP, 2 runs (149 to 150 atoms): 480 to 489 s each on 16 vCPUs (AMD EPYC).", "r²SCAN single point with a core hole, and its absorption at that density, in VASP, 2 runs (149 to 150 atoms): 1,335 to 1,362 s each on 16 vCPUs (AMD EPYC, Intel Xeon).", "r²SCAN single point with half a core hole, and its absorption at that density, in VASP, 2 runs (149 to 150 atoms): 1,828 to 1,834 s each on 16 vCPUs (AMD EPYC).", "LAK single point with a core hole, and its absorption at that density, in VASP, 2 runs (149 to 150 atoms): 1,841 to 1,968 s each on 16 vCPUs (AMD EPYC, Intel Xeon).", "LAK ground state, with core levels and field gradients, in VASP, 2 runs (149 to 150 atoms): 476 to 1,594 s each on 16 vCPUs (AMD EPYC, Intel Xeon)."]}